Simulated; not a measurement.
{"formula": "Zn2GeO4", "space_group": "P4_122", "property": "Seebeck coefficient against doping and temperature", "of": {"carriers": "electrons"}, "method": {"name": "Boltzmann equation at a constant relaxation time, on HSE06's bands with spin–orbit coupling, as our own script fitted them to its levels and r²SCAN's", "program": "The DFT code and BoltzTraP2 26.3.1", "known_error": "In our only tests with gaps over 1 eV in r²SCAN, on three oxides and TiCoSb, whose gaps reach 2.2 eV, it fell short of all 14 measured coefficients, typically by a third. Our checks add no k-points between the lines that a note describes, so a value can occasionally be off by several times what they show, above all where many bands cross near an edge, as in a supercell."}, "notes": ["Each mass is that of one parabolic band with as many electrons and the same conductivity or Seebeck coefficient.", "The values without an axis are for grains of all orientations side by side.", "While one sign of carrier conducts, the coefficient depends on how the relaxation time changes with energy, and not on its length. The second set of values has scattering in proportion to the density of states, which in doped crystals missed measurements by more, nearly always falling short, and sometimes had the wrong sign.", "The highest power factor is sought among the dopings of 10¹⁷ to 10²¹ per cm³ that give the coefficient the carriers' own sign, and leave the Fermi level within 0.5 eV of the gap.", "Doping only moves the Fermi level in the static crystal's bands, which is crude at 10²¹ per cm³. Phonon drag and polarons are left out, and whether the crystal can be so doped or so heated isn't calculated.", "The remaining notes are on the crystal's structure and ground state.", "The gap of an oxide of Zn, Cd, In or tetravalent Sn in r²SCAN is often half the real one."], "values": {"net_doping_per_cm3": [1e+18, 1e+19, 1e+20, 1e+21], "seebeck_coefficient_microvolt_per_K": {"300 K": [-329, -148, -40, null], "600 K": [-419, -228, -77, null], "900 K": [-473, -278, -110, null]}, "seebeck_coefficient_with_scattering_by_density_of_states_microvolt_per_K": {"300 K": [-284, null, -23, null], "600 K": [-371, -183, -48, null], "900 K": [-423, -230, -72, null]}, "seebeck_coefficient_by_axis_microvolt_per_K": {"a": {"300 K": [-329, -148, -40, null], "600 K": [-419, -228, -77, null], "900 K": [-473, -278, -110, null]}, "c": {"300 K": [null, null, -40, null], "600 K": [-419, -227, -77, null], "900 K": [-472, -278, -110, null]}}, "conductivity_over_relaxation_time_1e18_per_ohm_m_s": {"300 K": [0.1, 0.98, 9.1, null], "600 K": [0.097, 0.96, 9.0, null], "900 K": [0.094, 0.94, 8.8, null]}, "conductivity_over_relaxation_time_by_axis_1e18_per_ohm_m_s": {"a": {"300 K": [0.1, 0.99, 9.2, null], "600 K": [0.098, 0.97, 9.1, null], "900 K": [0.095, 0.94, 8.9, null]}, "c": {"300 K": [null, 0.96, 8.9, null], "600 K": [0.095, 0.94, 8.8, null], "900 K": [0.092, 0.92, 8.7, null]}}, "fermi_level_above_the_conduction_band_bottom_eV": {"300 K": [-0.03, 0.05, 0.27, null], "600 K": [-0.12, 0.01, 0.26, null], "900 K": [-0.23, -0.04, 0.24, null]}, "conductivity_mass_in_electron_masses": {"300 K": [0.28, 0.29, 0.31, null], "600 K": [0.29, 0.29, 0.31, null], "900 K": [0.3, 0.3, 0.32, null]}, "seebeck_mass_in_electron_masses": {"300 K": [0.28, 0.28, 0.29, null], "600 K": [0.28, 0.28, 0.29, null], "900 K": [0.28, 0.28, 0.29, null]}, "highest_power_factor_over_relaxation_time_1e10_W_per_m_K2_s": {"300 K": null, "600 K": 6.1, "900 K": 11}, "doping_at_that_power_factor_per_cm3": {"300 K": null, "600 K": 4e+19, "900 K": 7e+19}, "seebeck_coefficient_at_that_power_factor_microvolt_per_K": {"300 K": null, "600 K": -132, "900 K": -134}, "gap_of_these_bands_eV": 3.73}, "structure": {"cell": {"a": 5.935, "c": 8.256}, "sites": [["Zn", "4a", 0, 0.2427, 0], ["Zn", "4c", 0.2513, 0.2513, 0.375], ["Ge", "4b", 0.5, 0.2476, 0], ["O", "8d", 0.0326, 0.271, 0.7466], ["O", "8d", 0.2707, 0.4816, 0.9805]], "relaxed_in": "r²SCAN", "starting_structure": "a calculated one from the Open Quantum Materials Database"}, "ground_state": {"method": "r²SCAN", "program": "dft", "energy_above_hull_meV_per_atom": 0, "magnetic_order": "none"}, "notes_on_the_results": {"notes": ["The bands are r²SCAN's, corrected by a fit to HSE06's own levels at 36 k-points. Near the edges the fit misses a point that is left out of it by about 4 meV, on average.", "The bands have a gap of 3.73 eV, against a gap of 2.43 eV in r²SCAN with spin–orbit coupling.", "Within 0.3 eV of their bottom, the conduction bands have minima at Γ (one valley).", "The sums count the calculated bands' states within 1.2 eV of the band edges, with BoltzTraP2's limit on the Fermi function's argument (fd._FD_XMAX) set to 60. For the second set, our script finds the mean squared velocity at each energy in bins of 0.005 meV, on up to eight randomly shifted k-meshes.", "BoltzTraP2 interpolated the bands from 206 k-points that symmetry leaves distinct, and misses further points near the edges by about 1 meV. The crystal's lattice planes lie up to 8.3 Å apart, so each k-point near a band edge was put on a line of 12 across the zone, at right angles to those planes. As a check, the sums were repeated with lines of half as many, and with a Fourier series that is smoother from one line to the next, each time with other random shifts. That changes the given tables of Seebeck coefficients and conductivities by 5% or less, with a coefficient's size taken as at least 86 μV/K and at most 500. Any that it changes by over 5%, or doesn't give, is null, as is an axis's coefficient wherever its conductivity is. So is any mass or power factor that rests on one, or itself changes by over 10%, or whose best doping isn't settled.", "A Seebeck coefficient is also null where the Fermi level would lie over 0.5 eV beyond the gap, which wasn't calculated."]}, "run_times": {"this_property": ["r²SCAN+SOC single point with band energies, 6 runs (28 atoms, 36 k-points): from 11 s (bands at 6 k-points) to 63 s (bands at 34 k-points) on 16 vCPUs, summing to 4.2 min.", "Gaussian-process model of a hybrid's correction to the bands, 3 runs: 1 to 2 s each on 4 vCPUs (AMD EPYC), summing to 4 s.", "HSE06+SOC single point with band energies, 5 runs (28 atoms, 18 k-points, bands at 6 k-points, light settings): 2.5 to 6.0 min each on 32 vCPUs (Intel Xeon), summing to 19 min.", "r²SCAN+SOC single point with band energies, 2 runs (28 atoms, 36 k-points): 3.0 min (bands at 62 k-points) and 3.7 min (bands at 63 k-points) on 16 vCPUs (Intel Xeon).", "BoltzTraP2, band interpolation and Boltzmann transport, 3 runs (28 atoms, 24 bands): from 29 s to 32 s (both of those: 206 irreducible k-points) on 4 vCPUs (AMD EPYC), summing to 92 s.", "BoltzTraP2, band interpolation and search for valleys (28 atoms, 24 bands, 87 irreducible k-points): 4 s on 4 vCPUs (AMD EPYC).", "Together these used 13 vCPU-hours."]}}